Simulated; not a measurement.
{"series": "Films of MoNi3 (space group Pmmn) with diffuse faces", "what_changes": "the face and the current's direction", "about": "These values are gathered from the members' own records, and the series may have further members that aren't given here. A pair of members is compared in the methods that have both. The methods disagree on it if two put it in opposite orders, each by more than any stated margin, and it's otherwise too close to tell if one is within that margin. Signs are counted likewise. A percentage is null where the mean size is within the margin. Agreement between methods doesn't show that they're right.", "quantities": [{"quantity": "the resistivity at 10 nm and 295 K, in µΩ cm", "methods_and_checks": ["Plane-wave PAW DFT, on perfect crystals, each at its functional's own 0 K lattice. Each film or square line is a flawless single crystal at 295 K, with the bulk's bands, and with walls that are assumed to scatter every electron diffusely. Grain boundaries, liners, surface states and confinement are left out, so the narrowest widths only show that model's limit. It's solved in the relaxation-time approximation, in which each state takes the transport time of the nearest patch of the Fermi surface in the bulk's full Boltzmann solution for scattering by phonons. A mean is over 192 evenly spread orientations, as for long grains in series. This model passed its lab check on elemental metals' films. With diffuse faces the main method differed from 16 measured rises in resistivity of thin single-crystal films, of 6 elemental metals and nearly all from one laboratory, by 39% on average (12 too low), where our limit for passing is 50%, and gave about half of the one magnet's. It differed from 12 less certain values by a factor of 1.5 on average. An earlier study of this model missed a stricter limit on more films. Lines are unchecked. No compound has a firm check. The indices count a conventional cell whose a, b and c are 4.20, 4.98 and 4.42 Å."], "members": [{"member": "(001), with the current along [100]", "r²SCAN": 50.1, "PBEsol": 48.0, "RPBE": 55.6, "r²SCAN with spin–orbit coupling": 53.0}, {"member": "(001), with the current at right angles to [100]", "r²SCAN": 11.4, "PBEsol": 11.2, "RPBE": 12.5, "r²SCAN with spin–orbit coupling": 11.7}, {"member": "(100), with the current along [001]", "r²SCAN": 68.1, "PBEsol": 67.4, "RPBE": 74.0, "r²SCAN with spin–orbit coupling": 70.5}, {"member": "(100), with the current at right angles to [001]", "r²SCAN": 11.5, "PBEsol": 11.3, "RPBE": 12.5, "r²SCAN with spin–orbit coupling": 11.8}, {"member": "(010), with the current along [100]", "r²SCAN": 63.1, "PBEsol": 60.5, "RPBE": 69.1, "r²SCAN with spin–orbit coupling": 66.5}, {"member": "(010), with the current at right angles to [100]", "r²SCAN": 85.9, "PBEsol": 85.7, "RPBE": 92.4, "r²SCAN with spin–orbit coupling": 88.7}, {"member": "(110), with the current along [001]", "r²SCAN": 77.7, "PBEsol": 77.2, "RPBE": 83.8, "r²SCAN with spin–orbit coupling": 80.4}, {"member": "(110), with the current at right angles to [001]", "r²SCAN": 29.8, "PBEsol": 28.9, "RPBE": 32.7, "r²SCAN with spin–orbit coupling": 31.4}, {"member": "(101), with the current along [010]", "r²SCAN": 11.6, "PBEsol": 11.4, "RPBE": 12.6, "r²SCAN with spin–orbit coupling": 11.9}, {"member": "(101), with the current at right angles to [010]", "r²SCAN": 61.7, "PBEsol": 60.8, "RPBE": 67.6, "r²SCAN with spin–orbit coupling": 64.4}, {"member": "(011), with the current along [100]", "r²SCAN": 57.4, "PBEsol": 55.0, "RPBE": 63.1, "r²SCAN with spin–orbit coupling": 60.6}, {"member": "(011), with the current at right angles to [100]", "r²SCAN": 40.2, "PBEsol": 39.8, "RPBE": 43.5, "r²SCAN with spin–orbit coupling": 41.6}, {"member": "(111), with the current along [10-1]", "r²SCAN": 64.9, "PBEsol": 63.8, "RPBE": 70.9, "r²SCAN with spin–orbit coupling": 67.7}, {"member": "(111), with the current at right angles to [10-1]", "r²SCAN": 25.5, "PBEsol": 24.9, "RPBE": 27.8, "r²SCAN with spin–orbit coupling": 26.5}], "agreement": {"margin": 0.5, "all methods": {"on_each_member's_sign": {"agree": 14, "disagree": 0}, "on_each_pair's_order": {"agree": 87, "disagree": 0, "too_close_to_tell": 4}}, "PBEsol against r²SCAN": {"on_each_member's_sign": {"agree": 14, "disagree": 0}, "on_each_pair's_order": {"agree": 87, "disagree": 0, "too_close_to_tell": 4}, "mean_difference": -0.929, "mean_absolute_difference_as_percent_of_the_mean_size": 2.0, "mean_absolute_difference_in_changes_between_members_as_percent_of_their_mean_size": 3.0}, "RPBE against r²SCAN": {"on_each_member's_sign": {"agree": 14, "disagree": 0}, "on_each_pair's_order": {"agree": 88, "disagree": 0, "too_close_to_tell": 3}, "mean_difference": 4.23, "mean_absolute_difference_as_percent_of_the_mean_size": 9.0, "mean_absolute_difference_in_changes_between_members_as_percent_of_their_mean_size": 8.1}, "r²SCAN with spin–orbit coupling against r²SCAN": {"on_each_member's_sign": {"agree": 14, "disagree": 0}, "on_each_pair's_order": {"agree": 88, "disagree": 0, "too_close_to_tell": 3}, "mean_difference": 1.99, "mean_absolute_difference_as_percent_of_the_mean_size": 4.2, "mean_absolute_difference_in_changes_between_members_as_percent_of_their_mean_size": 4.4}}}]}